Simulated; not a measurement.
{"formula": "LaGa2Al3", "space_group": "C2/m", "property": "electric field gradients and quadrupole couplings", "method": {"name": "r²SCAN", "program": "dft", "known_error": "In our tests on 74 crystals, 83 quadrupole couplings of various elements lay typically 10% from the measured ones, and within 25% four times in five, though small ones can be far off."}, "notes": ["The gradients are for atoms at rest. Vzz is the tensor's principal value of largest size. A coupling is the size of eQVzz/h, for the isotope's tabulated quadrupole moment Q (Stone, IAEA, INDC(NDS)-0833, 2021). A site's number counts its element's sites in the structure's order."], "caution": "Some of these results are doubtful; see the notes after them.", "structure": {"cell": {"a": 16, "b": 4.281, "c": 8.068, "beta": 119.4}, "sites": [["La", "4i", 0.152, 0, 0.0666], ["Ga", "4i", 0.1903, 0, 0.6973], ["Ga", "4i", 0.4789, 0, 0.8336], ["Al", "4i", 0.0383, 0, 0.3684], ["Al", "4i", 0.3095, 0, 0.5433], ["Al", "4i", 0.4133, 0, 0.3282]], "relaxed_in": "r²SCAN", "starting_structure": "a calculated one from the Alexandria database"}, "values": {"sites": {"La": {"Vzz_1e21_V_per_m2": 2.04, "asymmetry": 0.73, "isotope": "139La", "quadrupole_coupling_size_MHz": 10.2, "highest_NQR_line_MHz": 2.05}, "Ga1": {"Vzz_1e21_V_per_m2": -3.85, "asymmetry": 0.72, "isotope": "69Ga", "quadrupole_coupling_size_MHz": 15.9, "highest_NQR_line_MHz": 8.62}, "Ga2": {"Vzz_1e21_V_per_m2": 1.84, "asymmetry": 0.44, "isotope": "69Ga", "quadrupole_coupling_size_MHz": 7.62, "highest_NQR_line_MHz": 3.93}, "Al1": {"Vzz_1e21_V_per_m2": -1.72, "asymmetry": 0.45, "Vzz_axis": "towards a neighbouring Ga", "isotope": "27Al", "quadrupole_coupling_size_MHz": 6.09, "highest_NQR_line_MHz": 1.76}, "Al2": {"Vzz_1e21_V_per_m2": -1.54, "asymmetry": 0.43, "Vzz_axis": "at 13° to its shortest bond (to Ga)", "isotope": "27Al", "quadrupole_coupling_size_MHz": 5.47, "highest_NQR_line_MHz": 1.59}, "Al3": {"Vzz_1e21_V_per_m2": -0.5, "asymmetry": 0.07, "Vzz_axis": "at 70° to its shortest bond (to Ga)", "isotope": "27Al", "quadrupole_coupling_size_MHz": 1.78, "highest_NQR_line_MHz": 0.532}}}, "ground_state": {"method": "r²SCAN", "program": "dft", "energy_above_hull_meV_per_atom": 78, "magnetic_order": "none"}, "notes_on_the_results": {"notes": ["At Al3, a coarser mesh of k-points changes the gradient by 5%.", "By Löwdin's projections, Al1's p orbital along the axis of Vzz holds 0.70 electrons, and the two across it 0.63 each on average; Al2's p orbital along the axis of Vzz holds 0.72 electrons, and the two across it 0.64 each on average; Al3's p orbital along the axis of Vzz holds 0.71 electrons, and the two across it 0.66 each on average. These counts move charge from anions to cations, so they compare only between sites with like neighbours, and to about 0.03 electron. In our tests an imbalance of under 0.2 electron followed the gradient poorly.", "At La, Ga1 and Ga2, a coarser mesh of k-points may change the gradient by up to a quarter, or by 0.04 × 10²¹ V/m² where it is small."]}, "run_times": {"this_property": ["r²SCAN single point with electric field gradients, 2 runs (12 atoms): 14 s (384 k-points) and 20 s (800 k-points) on 16 vCPUs (AMD EPYC).", "r²SCAN single point (12 atoms, 384 k-points): 16 s on 16 vCPUs (AMD EPYC).", "Together these used 13 vCPU-minutes."]}}